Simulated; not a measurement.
{"formula": "RbAg3S2", "space_group": "C2/m", "property": "point defect", "of": {"defect": "interstitial H"}, "method": {"name": "HSE06 supercell at one k-point, with the atoms held where r²SCAN left them after a search in PBEsol, and corrected for its size", "program": "VASP 6.6.1, with our DFT code for the band gap and the permittivities, and pydefect 0.10.1 for the correction", "known_error": "Hydrogen's levels were 0.09 eV from measured ones on average in eight semiconductors."}, "notes": ["Charges from +1 to −1 were calculated, in a supercell of 48 atoms whose images lie 9.8 Å apart. There, at one mean-value k-point, away from Γ, VASP relaxed 13 defect structures with PBEsol, and then, with r²SCAN, the best at each charge that the defect held. A relaxation stops, often at its first step in the second functional, once it is predicted to gain under 4 meV more in the first or 8 meV in the second, and that gain is counted. One that runs out of steps may have up to 50 meV left. The size correction (after Kumagai and Oba) uses a static permittivity of 10.2 to 16.2 by axis.", "Only its likeliest places were calculated, so a lower one may have been missed. Only the nearest neighbours are listed, so longer bonds may be left out.", "The remaining notes are on the crystal's structure and ground state.", "r²SCAN puts Cu's and Ag's filled d levels too high, so such a compound's gap is typically 0.6 to 1.1 eV too narrow, and can close."], "caution": "Some of these results are doubtful; see the notes after them.", "structure": {"cell": {"a": 16.073, "b": 4.298, "c": 8.858, "beta": 114.34}, "sites": [["Rb", "4i", 0.1329, 0, 0.0414], ["Ag", "4i", 0.0604, 0, 0.4054], ["Ag", "4i", 0.3111, 0, 0.5865], ["Ag", "4i", 0.4025, 0, 0.3493], ["S", "4i", 0.1967, 0, 0.704], ["S", "4i", 0.4805, 0, 0.773]], "relaxed_in": "r²SCAN", "starting_structure": "a calculated one from the Materials Project"}, "values": {"host_band_gap_eV": 1.15, "stable_charges": [1, -1], "further_charges_may_be_stable": true, "transition_levels": [{"charges": "+1/-1", "above_valence_band_eV": 1.07, "below_conduction_band_eV": 0.07}]}, "ground_state": {"method": "r²SCAN", "program": "our DFT code", "energy_above_hull_meV_per_atom": 9, "magnetic_order": "none"}, "notes_on_the_results": {"notes": ["VASP then ran HSE06 on three of the defect's structures and on the perfect cell, with the atoms held. Those are the states that were stable in r²SCAN or might become so, and the hybrid hasn't tested any other charge. The valence-band top is the perfect cell's highest level, moved by r²SCAN's step from its k-point to the true top, and the gap of 1.1 eV is HSE06's by our DFT code.", "As the Fermi level rises through the gap, the defect's charge goes from +1 to −1. (+1/−1) lies 1.07 eV above the valence-band top and 0.07 eV below the conduction-band bottom. It takes more than one electron at once, but there the charge 0 lies 0.05 eV higher by a hydrogen-like estimate, so near that a negative U isn't shown.", "Counting from the valence-band top, the study from r²SCAN's energies, in the same gap, has (+1/−1) at 1.04 eV.", "At a charge of +1, it has 1 S at 1.39 Å, and 2 Ag atoms have moved 0.6 to 0.8 Å away from it. At a charge of −1, it has 3 Ag at 1.82 to 2.03 Å.", "The level (+1/−1) lies so near the conduction-band bottom that the charge −1 may not be stable.", "The remaining notes are on the crystal's structure and ground state.", "Another structure of this formula, one from OQMD in space group P-3m1, lies 6 meV per atom below the crystal."]}, "run_times": {"this_property": ["Our DFT code, r²SCAN single point (12 atoms, 36 k-points): 8 s on 4 vCPUs (AMD EPYC).", "Our DFT code, HSE06 single point with band energies (12 atoms, 60 k-points, bands at 3 k-points): 2.3 min on 16 vCPUs (AMD EPYC).", "Our DFT code, r²SCAN single point with band energies (12 atoms, 80 k-points, bands at 4 k-points): 14 s on 4 vCPUs (AMD EPYC).", "Our DFT code, r²SCAN DFPT Γ-point phonons, permittivity and Born charges with their ground state (12 atoms, 144 k-points, 576-point k-mesh for the density and further k-points of its own for the field's response): 3.9 min on 16 vCPUs (AMD EPYC).", "pydefect, finite-size charge corrections, 15 runs: 2 to 3 s each on 4 vCPUs, summing to 32 s.", "Its runs, timed or not, include those on the perfect crystal, and the semilocal search for the defect's structures."]}}